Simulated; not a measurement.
{"formula": "NbO2", "space_group": "P2_1/c", "property": "point defect", "of": {"defect": "C on O's site", "site": ["O", "4e", 0.1242, 0.7281, 0.404]}, "method": {"name": "DD-RSH-CAM supercell at one k-point, with the atoms held where r²SCAN left them after a search in PBEsol, and corrected for its size", "program": "VASP 6.6.1, with our DFT code for the band gap and the permittivities, and pydefect 0.10.1 for the correction", "known_error": "Four deep acceptors' levels were 0.4 to 1.2 eV deeper than measured."}, "notes": ["VASP then ran DD-RSH-CAM on three of the defect's structures and on the perfect cell, with the atoms held. Those are the states that were stable in r²SCAN or might become so, and the hybrid hasn't tested any other charge. The valence-band top is the perfect cell's highest level, moved by r²SCAN's step from its k-point to the true top, and the gap of 1.1 eV is DD-RSH-CAM's by our DFT code. DD-RSH-CAM's share of exact exchange falls from 100% at short range to 9% at long range, which is the inverse of the crystal's electronic permittivity, and is half way between at 0.3 Å. Where a band edge is made of d levels whose shell isn't full, DD-RSH-CAM's gap can be far too wide: by 1 to 3 eV in the monoxides from MnO to NiO (Liu et al., 2020, J. Phys.: Condens. Matter 32, 015502). In our tests it is 0.7 eV too wide in TiO₂, whose shell is empty, and in LiCoO₂, whose cobalt has no moment, it is 6.5 eV where HSE06 gives 4.2.", "Only the nearest neighbours are listed, so longer bonds may be left out."], "caution": "Some of these results are doubtful; see the notes after them.", "values": {"host_band_gap_eV": 1.13, "stable_charges": null, "transition_levels": [{"charges": "0/-2", "above_valence_band_eV": null, "below_conduction_band_eV": null}]}, "structure": {"cell": {"a": 5.692, "b": 4.845, "c": 5.7, "beta": 116.53}, "sites": [["Nb", "4e", 0.2309, 0.0227, 0.2156], ["O", "4e", 0.1242, 0.7281, 0.404], ["O", "4e", 0.4045, 0.1997, 0.6083]], "relaxed_in": "r²SCAN", "starting_structure": "a calculated one from the Open Quantum Materials Database"}, "ground_state": {"method": "r²SCAN", "program": "our DFT code", "energy_above_hull_meV_per_atom": 0, "magnetic_order": "none"}, "notes_on_the_results": {"notes": ["Charges from 0 to −2 were calculated, in a supercell of 72 atoms whose images lie 9.7 Å apart. There, at one mean-value k-point, away from Γ, VASP relaxed eight defect structures with PBEsol, and then, with r²SCAN, the best at each charge that the defect held. A relaxation stops, often at its first step in the second functional, once it is predicted to gain under 4 meV more in the first or 8 meV in the second, and that gain is counted. One that runs out of steps may have up to 50 meV left. The size correction (after Kumagai and Oba) uses a static permittivity of 20 to 34 by axis. Of two sites it is on the one that is lowest at a charge of −2, by 0.40 eV in PBEsol. Its other charges were started only there, and on another site its levels may differ.", "The study in r²SCAN has these doubts. At a charge of −2, but for the move of the conduction-band bottom to HSE06's, electrons are bound hardly more deeply than in the perfect crystal, if at all, and may lie on the host. So that charge isn't counted. Whether a charge more negative than 0 is stable isn't known, since that turns on an energy that this method can't give. The hybrid ran only on its structures, so a level beside a charge of −2 isn't settled here either.", "As the Fermi level rises through the gap, the defect's charge seems to go from 0 to −2. (0/−2) isn't settled, and came out 0.88 eV above the valence-band top and 0.25 eV below the conduction-band bottom. It takes more than one electron at once, but there the charge −1 lies 0.02 eV higher, so near that a negative U isn't shown. No positive state was found to be stable in the gap.", "Counting from the valence-band top, the study from r²SCAN's energies, in HSE06's gap of 1.2 eV, has (0/−2) at 0.91 eV. That puts (0/−2) 0.27 eV below HSE06's conduction-band bottom. Not all of that study's levels are settled.", "At a charge of −2, it has 3 Nb at 1.96 to 2.05 Å, where O had 3 Nb at 2.01 to 2.08 Å. At a charge of 0, it has 3 Nb at 1.95 to 2.09 Å, where O had 3 Nb at 2.01 to 2.08 Å.", "No run was made at a positive charge, since the search stops where PBEsol shows no level of the defect's own for more holes, so such a state isn't ruled out. That near the conduction-band bottom, and at so high a charge, (0/−2) may not lie in the gap at all, given the error of the correction for the cell's size. Not every starting structure settled in the search for a distortion that traps a hole at a charge of −2, so a lower state at a charge of −1 may have been missed.", "Another form of this crystal is 1 meV per atom lower, so this one may be unstable to a distortion that this supercell can't hold.", "The remaining notes are on the crystal's structure and ground state.", "In r²SCAN, a gap as narrow as this crystal's is often half the real one, or less."]}, "run_times": {"this_property": ["Our DFT code, r²SCAN DFPT permittivity and Born charges with their ground state (12 atoms, 160 k-points, further k-points of its own for the field's response): 21 s on 16 vCPUs (AMD EPYC).", "Our DFT code, RPA@r²SCAN dielectric matrix at one q-point with its ground state (12 atoms, 6 k-points, 1,262 empty bands, 150 eV screening cutoff): 25 s on 16 vCPUs (AMD EPYC).", "Our DFT code, DD-RSH-CAM single point (12 atoms, 126 k-points): 1.8 min on 16 vCPUs (AMD EPYC).", "Our DFT code, DD-RSH-CAM's screened stand-in single point with band energies (12 atoms, 126 k-points, bands at 3 k-points): 1.9 min on 16 vCPUs (AMD EPYC).", "Our DFT code, r²SCAN single point (12 atoms, 64 k-points): 7 s on 4 vCPUs (AMD EPYC).", "Our DFT code, HSE06 single point with band energies (12 atoms, 126 k-points, bands at 3 k-points): 90 s on 16 vCPUs (AMD EPYC).", "Our DFT code, r²SCAN single point with band energies (12 atoms, 126 k-points, bands at 4 k-points): 9 s on 4 vCPUs (AMD EPYC).", "Our DFT code, r²SCAN DFPT Γ-point phonons, permittivity and Born charges with their ground state (12 atoms, 160 k-points, further k-points of its own for the field's response): 63 s on 16 vCPUs (AMD EPYC).", "pydefect, finite-size charge corrections, 9 runs: 2 to 3 s each on 4 vCPUs, summing to 20 s.", "Its runs, timed or not, include those on the perfect crystal, and the semilocal search for the defect's structures."]}}